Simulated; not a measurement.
{"formula": "LaPuNI2Br", "space_group": "C2/m", "property": "electric field gradients and quadrupole couplings", "method": {"name": "r²SCAN+rVV10", "program": "dft", "known_error": "In our tests on 74 crystals, none a known magnet or with a U, 83 quadrupole couplings lay typically 10% from the measured ones, but small ones can be far off, and in four salts with nearly degenerate d orbitals Fe's Mössbauer splittings were mostly 1.6 to 3 times too large."}, "notes": ["The gradients are for atoms at rest. Vzz is the tensor's principal value of largest size. A coupling is the size of eQVzz/h, for the isotope's tabulated quadrupole moment Q (Stone, IAEA, INDC(NDS)-0833, 2021). A site's number counts its element's sites in the structure's order.", "Spin–orbit coupling is left out, which can move the gradients at and beside Pu and I. In our tests it moved some heavy elements' by next to nothing, and Bi's in Bi₂Se₃ by over half.", "The gradients are those of the magnetic state, whose order, uneven filling of the orbitals or slight distortion can give a site a gradient or an asymmetry that the structure's symmetry forbids. Where it makes a site's atoms differ, the largest is given. An NQR line leaves out the hyperfine field of that order, which would split it.", "The remaining notes are on the crystal's structure and ground state.", "A partly filled 5f shell has several states in r²SCAN, and a calculation can end in one that is up to 0.1 eV per atom above the lowest, with another gap and another ranking of the magnetic orders.", "r²SCAN puts the filled 5f levels of plutonium too high and the empty ones too low, so the real gap may be much wider than r²SCAN's, as it was by 1.5 to 2 eV in our tests of three dioxides.", "With spin–orbit coupling a gap in r²SCAN+rVV10 is usually too narrow, so it needn't be nearer the real one than the gap without.", "r²SCAN+rVV10 can choose the wrong magnetic order, or give one to a crystal that really has none."], "caution": "Some of these results are doubtful; see the notes after them.", "structure": {"cell": {"a": 17.609, "b": 4.137, "c": 11.541, "beta": 119.25}, "sites": [["La", "4i", 0.1282, 0, 0.2766], ["Pu", "4i", 0.4196, 0, 0.043], ["N", "4i", 0.4337, 0, 0.8577], ["I", "4i", 0.0601, 0, 0.7336], ["I", "4i", 0.3432, 0, 0.4781], ["Br", "4i", 0.2154, 0, 0.1047]], "relaxed_in": "r²SCAN+rVV10", "starting_structure": "a calculated one from the Open Quantum Materials Database"}, "values": {"sites": {"La": {"Vzz_1e21_V_per_m2": -8.26, "asymmetry": 0.97, "isotope": "139La", "quadrupole_coupling_size_MHz": 41.2, "highest_NQR_line_MHz": 7.93}, "Pu": {"Vzz_1e21_V_per_m2": null}, "N": {"Vzz_1e21_V_per_m2": 2.03, "asymmetry": 0.86, "isotope": "14N", "quadrupole_coupling_size_MHz": 1.0, "highest_NQR_line_MHz": 0.967}, "I1": {"Vzz_1e21_V_per_m2": 10.9, "asymmetry": 0.16, "isotope": "127I", "quadrupole_coupling_size_MHz": 182, "highest_NQR_line_MHz": 54.4}, "I2": {"Vzz_1e21_V_per_m2": 7.99, "asymmetry": 0.42, "isotope": "127I", "quadrupole_coupling_size_MHz": 133, "highest_NQR_line_MHz": 38.6}, "Br": {"Vzz_1e21_V_per_m2": 6.59, "asymmetry": 0.12, "Vzz_axis": "at 50° to its shortest bond (to Pu)", "isotope": "79Br", "quadrupole_coupling_size_MHz": 49.2, "highest_NQR_line_MHz": 24.7}}}, "ground_state": {"method": "r²SCAN+rVV10", "program": "dft", "energy_above_hull_meV_per_atom": 13, "magnetic_order": "antiferromagnetic"}, "notes_on_the_results": {"notes": ["In 10²¹ V/m², Vzz comes out as +19.1 (asymmetry 0.63) at Pu. That isn't given as a value, since the f shell may be partly filled, and this calculation can't be relied on for which of its orbitals are filled.", "By Löwdin's projections, Br's p orbital along the axis of Vzz holds 1.73 electrons, and the two across it 1.77 each on average. These counts move charge from anions to cations, so they compare only between sites with like neighbours, and to about 0.03 electron. In our tests an imbalance of under 0.2 electron followed the gradient poorly.", "Where the asymmetry is near 1, Vzz's sign and axis say little.", "The remaining notes are on the crystal's structure and ground state.", "The ground state's moments on plutonium are the spins alone, without the orbital moments that spin–orbit coupling brings. The real moments on plutonium, and their order, may be quite different, or they may vanish.", "The ground state's band edges weren't searched for again with spin–orbit coupling, so its gap with that may be too wide."]}, "run_times": {"this_property": ["r²SCAN+rVV10 single point with electric field gradients (24 atoms, 60 k-points, spin-polarised): 1.9 min on 16 vCPUs (Intel Xeon).", "r²SCAN+rVV10 single point (24 atoms, 60 k-points, spin-polarised): 2.6 min on 16 vCPUs (Intel Xeon).", "Together these used 71 vCPU-minutes."]}}